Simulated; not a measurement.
{"formula": "Ba8InGe2", "space_group": "C2/m", "property": "altermagnetism and spin splitting", "method": {"name": "r²SCAN", "program": "our DFT code", "known_error": "Its classing of a given order agreed with a second analysis for all 137 antiferromagnets in our tests, so it is as sure as the calculated order and structure."}, "caution": "The crystal's structure or ground state is in some doubt; see the notes after the results.", "values": {"is_altermagnet": false, "largest_spin_moment_within_a_sphere_μB": 0.23}, "structure": {"cell": {"a": 21.323, "b": 5.81, "c": 8.092, "beta": 102.93}, "sites": [["Ba", "4i", 0.0927, 0, 0.4425], ["Ba", "4i", 0.1695, 0, 0.9553], ["Ba", "4i", 0.2935, 0, 0.6736], ["Ba", "4i", 0.4572, 0, 0.2034], ["In", "2a", 0, 0, 0], ["Ge", "4i", 0.3022, 0, 0.2755]], "relaxed_in": "r²SCAN", "starting_structure": "a calculated one from the Alexandria database"}, "ground_state": {"method": "r²SCAN", "program": "our DFT code", "energy_above_hull_meV_per_atom": 58, "magnetic_order": "antiferromagnetic"}, "repeats": [{"of": "an analysis of altermagnetism", "report": ["VASP calculated it again in r²SCAN, from its magnetic order and with no atom moved. The largest moment in an atom's sphere is 0.23 μB, where it was 0.23.", "Spin symmetry: it isn't an altermagnet, since a translation takes one spin's atoms to the other's, which makes the two spins' bands the same at every k-point. None of the orders that the ground state searched is one.", "VASP made no search of its own for magnetic orders."], "run_times": {"this_calculation": ["VASP, r²SCAN single point (22 atoms, 8 k-points, spin-polarised, light settings): 9.5 min on 16 vCPUs (Intel Xeon).", "VASP, r²SCAN single point (22 atoms, 60 k-points, spin-polarised): 29 min on 32 vCPUs (AMD EPYC).", "Together these used 18 vCPU-hours."]}}], "notes_on_the_results": {"notes": ["In the calculated order, spins are opposed in all of the Ba1–In pairs at 3.68 Å and in none of the Ba1–Ba1 pairs at 4.26 Å. An element's sites are numbered as they come in the structure. The real crystal's pattern can be another.", "It isn't an altermagnet, since a translation takes one spin's atoms to the other's, which makes the two spins' bands the same at every k-point. None of the orders that were searched is one.", "The remaining notes are on the crystal's structure and ground state.", "DFT often gives a metal weak moments that the real one lacks, so this one's may not be real."]}}